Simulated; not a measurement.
{"formula": "Y2TiO5", "space_group": "Pnma", "property": "vacancy", "of": {"defect": "Ti vacancy", "charge": 0}, "method": {"name": "r²SCAN supercell, relaxed in a fixed cell", "program": "dft", "known_error": "In 25 pure metals the vacancy's energy was 0.3 eV from the measured one on average and up to 1.1 eV off, and five vacancies other than O's in compounds with a gap were 0.2 to 1.1 eV too low; no alloy or metallic compound was checked, and of magnetic compounds only two oxides, whose O vacancies were 0.3 and 0.9 eV too high."}, "notes": ["Those differ slightly, which adds to the error of any difference between the runs, and can by itself fail a check.", "It is in a supercell of 96 atoms that repeats every 10.3 Å.", "In the compound the chemical potential of Ti is at most its element's, and wherever it is lower, the vacancy costs less by as much.", "Only the neutral defect was calculated, though in a crystal with a gap a charged one may cost less.", "The remaining notes are on the crystal's structure and ground state.", "In a wide-gap oxide of Ti, V, Nb, Ta, Mo or W, the gap in r²SCAN is typically 0 to 15% below the measured edge of absorption, by our tests."], "caution": "Some of these results are doubtful; see the notes after them.", "values": {"formation_energy_with_its_atom_put_in_its_element_eV": 13.82, "the_same_with_no_atom_moved_eV": 16.57, "element_as": "ω-Ti (space group P6/mmm, lower in r²SCAN than its usual form)", "change_of_net_moment_muB": 2.0}, "structure": {"cell": {"a": 10.34, "b": 3.687, "c": 11.242}, "sites": [["Y", "4c", 0.1158, 0.25, 0.2232], ["Y", "4c", 0.1363, 0.25, 0.5563], ["Ti", "4c", 0.1735, 0.25, 0.8809], ["O", "4c", 0.0063, 0.25, 0.846], ["O", "4c", 0.2248, 0.25, 0.0429], ["O", "4c", 0.256, 0.25, 0.7299], ["O", "4c", 0.2653, 0.25, 0.3836], ["O", "4c", 0.4944, 0.25, 0.1052]], "relaxed_in": "r²SCAN", "starting_structure": "a calculated one from the Materials Project"}, "ground_state": {"method": "r²SCAN", "program": "dft", "energy_above_hull_meV_per_atom": 0, "magnetic_order": "none"}, "notes_on_the_results": {"notes": ["Relaxing moves the nearest atoms: 5 O by between 0.67 Å inwards and 0.17 Å outwards. That counts only the distance from the site, and the whole move is up to 1.55 Å. The only distance that shortens by 0.4 Å or more, to under 3.6 Å, is O–O, from 3.16 to 1.21 Å.", "The crystal's gap in r²SCAN is 3.86 eV, and the vacancy leaves 2.0 electrons in it, about 0.5 eV above the valence band, and 2.0 empty states in it, about 1.4 eV above the valence band.", "Many real oxides, nitrides and halides trap a hole on one or two anions beside a cation's vacancy, and a functional without exact exchange tends to spread it. So such a vacancy's empty levels may lie much deeper in the gap, and nothing here shows that it is a shallow acceptor.", "A learned potential (PET-OMat) gave DFT its first guess. It also pushed the atoms around this vacancy to look for other minima, and the lowest that it reached in that way led DFT to a higher form. Six further starting structures for DFT had a new bond or two between the vacancy's anions. Those gave no clearly lower form. Each guess in which two O had paired was also relaxed with spin on them from its first step. That gave the lowest form. Such a search can miss a still lower form. Also relaxed: the same site from a starting structure with bonded anions, 0.23 eV higher (its largest move is O's 1.71 Å, its shortest new contact is O–O at 1.43 Å and its highest filled level lies about 1.1 eV above the valence band); the same site from the undistorted crystal, 0.56 eV higher (its largest move is O's 1.42 Å, its shortest new contact is O–O at 1.24 Å and its highest filled level lies about 0.6 eV above the valence band); the same site from a pushed guess, 0.71 eV higher (its largest move is O's 2.81 Å, its shortest new contact is O–O at 1.36 Å and its highest filled level lies about 0.7 eV above the valence band); the same site from a starting structure with bonded anions, 0.82 eV higher; the same site from a starting structure with bonded anions, 0.89 eV higher; the same site from a starting structure with bonded anions, 1.04 eV higher; the same site from a starting structure with bonded anions, 1.59 eV higher. Part of that comparison is only on the relaxation's coarser k-points."]}, "run_times": {"this_property": ["The learned potential PET-OMat, relaxations of a supercell with a vacancy (95 atoms, 1 defect position): 3.1 min on 16 vCPUs (AMD EPYC).", "r²SCAN relaxation in a fixed cell, 10 runs (95 atoms, 4 k-points): from 47 s (10 steps) to 3.1 min (spin-polarised, 15 steps) on 16 vCPUs (AMD EPYC), summing to 15 min.", "r²SCAN relaxation in a fixed cell, 3 runs (4 k-points): from 2.0 min (96 atoms, 5 steps) to 7.7 min (95 atoms, spin-polarised, 10 steps) on 4 vCPUs (Intel Xeon), summing to 16 min.", "r²SCAN single point, 20 runs: from 7 s (32 atoms, 81 k-points) to 3.9 min (95 atoms, 3×3×3 k-mesh, spin-polarised) on 16 vCPUs, summing to 16 min.", "r²SCAN single point, 4 runs: from 11 s (32 atoms, 12 k-points) to 15 min (95 atoms, 4 k-points, spin-polarised) on 4 vCPUs, summing to 20 min.", "r²SCAN single point, 2 runs (95 atoms, 4 k-points, spin-polarised): 1.9 to 2.1 min each on 16 vCPUs (AMD EPYC).", "r²SCAN single point (95 atoms, 4 k-points, spin-polarised): 18 min on 4 vCPUs (Intel Xeon).", "Together these used 14 vCPU-hours.", "Its runs, timed or not, include those on the perfect crystal, but not any shared ones behind its element's energy."]}}